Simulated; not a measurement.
{"formula": "Sc6AuP2Se3", "space_group": "C2/m", "property": "optical response and colour of a metal", "method": {"name": "r²SCAN", "program": "dft", "known_error": "In our tests on 21 metals, its reflectance near 633 nm missed the measured one by 4 percentage points in the median, but by 19 to 28 in copper, TiN and AuAl₂, and in an earlier test by 38 in VN."}, "notes": ["The spectrum is that of independent particles, without local fields or spin–orbit coupling. The free electrons' damping isn't calculated, but taken as 0.1 eV. The transitions between bands are smeared by 0.1 eV, and their lifetimes, which would smooth peaks and dips, are left out.", "A reflectance is a flat surface's at normal incidence, and the colour is that of its mirror reflection in daylight. They and ε are means over polarisations. The film is free-standing and has that mean ε, and the sunlight is AM1.5G. The sphere is far smaller than the wavelength, and a value for a range is a mean over photon energy. The dip is the lowest clear local minimum from 390 to 750 nm, and its place is only rough.", "The lowest plasmon is taken as the first energy at which ε₁ rises through zero with an ε₂ under 2, or under 5 if that zero is sharp. The strongest peak of energy loss can lie far higher. Over 8 eV ε₁ often grazes zero, so the plasmon can be many eV wide, and another zero could have counted. Its energy hasn't been tested against measurement."], "values": {"unscreened_plasma_energy_of_free_electrons_eV": 2.55, "least_unscreened_plasma_energy_over_polarisations_eV": 1.99, "polarisation_of_plasmon_and_onset": "in the direction in which the crystal conducts best", "lowest_plasmon_eV": 16.69, "interband_onset_eV": null, "reflectance_percent": {"450 nm": 30, "550 nm": 27, "633 nm": 32, "650 nm": 34}, "permittivity_at_633_nm": {"ε1": 1.2, "ε2": 6.7}, "dip_in_reflectance": {"wavelength_nm": 520, "reflectance_percent": 26}, "interband_ε2": {"0.5 eV": 54, "0.75 eV": 31, "1 eV": 24, "1.25 eV": 14, "1.5 eV": 8.7, "2 eV": 6.5, "3 eV": 7.0, "5 eV": 8.8}, "colour_CIELAB": {"L*": 60, "a*": 7, "b*": -2, "C*": 7}, "sunlight_absorbed_by_an_opaque_piece_percent": 55, "daylight_through_a_10_nm_film_percent": 55, "width_of_hyperbolic_range_eV": 0.0, "absorption_of_a_small_sphere_in_water_um2_per_um3": {"400 to 700 nm": 18, "700 to 1350 nm": 12}, "mean_interband_ε2_from_800_to_2500_nm": 24}, "structure": {"cell": {"a": 16.786, "b": 3.795, "c": 7.787, "beta": 103.37}, "sites": [["Sc", "4i", 0.1689, 0, 0.1021], ["Sc", "4i", 0.1732, 0, 0.572], ["Sc", "4i", 0.4938, 0, 0.7445], ["Au", "2a", 0, 0, 0], ["P", "4i", 0.3326, 0, 0.6639], ["Se", "2c", 0, 0, 0.5], ["Se", "4i", 0.3339, 0, 0.1672]], "relaxed_in": "r²SCAN", "starting_structure": "a calculated one from the Alexandria database"}, "ground_state": {"method": "r²SCAN", "program": "dft", "energy_above_hull_meV_per_atom": 61, "magnetic_order": "none"}, "notes_on_the_results": {"notes": ["The free electrons' plasma energy is 2.55 eV (2.9 along b, 2.6 nearly perpendicular to the ab plane and 2.0 at 4° from a). The plasmon is given for light polarised in the direction in which the crystal conducts best. That polarisation's ε₁ first rises through zero at 1.78 eV, but with an ε₂ of 5.6 that is too damped to count as a plasmon. The lowest zero that is sharp, or has little loss, is the plasmon at 16.69 eV.", "Up to 8 eV, the mean ε₂ of the transitions between bands has a local peak of 9.1 at 5.2 eV. For light polarised in the direction in which the crystal conducts best, the ε₂ of the transitions between bands is already over 1 at 0.3 eV, the lowest energy that is looked at, so no onset is given. A clear window, in which it stays under 1 just above the plasmon, is looked for only where the plasmon lies under 5 eV.", "At 633 nm, by axis, ε is −0.06 + 7.5i at 27° from a, 1.6 + 7.1i at 13° from c and 2.1 + 5.4i along b. Depending on the polarisation, the reflectance runs from 26 to 38%, a contrast of 11 points by the unrounded values.", "Between 0.5 and 5 eV, a small sphere of it in water absorbs with its most prominent peak at 1.86 eV, where its cross-section for each volume is 21 μm² per μm³ and ε is −0.89 + 8.2i for the polarisation that absorbs most. By 5 eV that cross-section has risen further, to 42. The sphere's plasmon needs ε₁ near −3.5 and a small ε₂.", "From 5.50 eV to 7.14 eV, ε₁ is negative for one polarisation and positive for another, and that is the widest of several such stretches. But to count as hyperbolic it has to be larger in size than ε₂ in both, and no such range is 0.05 eV wide. Within that stretch it comes nearest at 5.78 eV, where ε is −1.2 + 7.9i along b and 1.0 + 7.3i at 33° from c."]}, "run_times": {"this_property": ["r²SCAN single point with independent-particle optics (12 atoms, 288 k-points, 144-point k-mesh for the optics, 173 bands, k·p interpolation between the k-points): 48 s on 16 vCPUs (AMD EPYC)."]}}